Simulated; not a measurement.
{"formula": "Cu4CdZnSn2S8", "space_group": "P-42m", "property": "point defect", "of": {"defect": "S vacancy", "site": ["S", "4n", 0.2569, 0.2569, 0.142]}, "method": {"name": "HSE06 supercell at one k-point, with the atoms held where r²SCAN left them after a search in PBEsol, and corrected for its size", "program": "VASP 6.6.1, with our DFT code for the band gap and the permittivities, and pydefect 0.10.1 for the correction", "known_error": "Seven anion vacancies' levels were 0.5 eV from measured ones on average."}, "notes": ["The remaining notes are on the crystal's structure and ground state.", "r²SCAN puts Cu's and Ag's filled d levels too high, so such a compound's gap is typically 0.6 to 1.1 eV too narrow, and can close."], "caution": "Some of these results are doubtful; see the notes after them.", "structure": {"cell": {"a": 5.488, "c": 10.894}, "sites": [["Cu", "4m", 0, 0.5, 0.256], ["Cd", "1a", 0, 0, 0], ["Zn", "1b", 0.5, 0.5, 0.5], ["Sn", "1c", 0, 0, 0.5], ["Sn", "1d", 0.5, 0.5, 0], ["S", "4n", 0.2569, 0.2569, 0.142], ["S", "4n", 0.2558, 0.2558, 0.6303]], "relaxed_in": "r²SCAN", "starting_structure": "a calculated one from the Materials Project"}, "values": {"host_band_gap_eV": 1.14, "stable_charges": [0], "further_charges_may_be_stable": true, "transition_levels": []}, "ground_state": {"method": "r²SCAN", "program": "our DFT code", "energy_above_hull_meV_per_atom": 10, "magnetic_order": "none"}, "notes_on_the_results": {"notes": ["Charges from +2 to 0 were calculated, in a supercell of 64 atoms whose images lie 11.0 Å apart. There, at one mean-value k-point, away from Γ, VASP relaxed seven defect structures with PBEsol, and then, with r²SCAN, the best at each charge that the defect held. A relaxation stops, often at its first step in the second functional, once it is predicted to gain under 4 meV more in the first or 8 meV in the second, and that gain is counted. One that runs out of steps may have up to 50 meV left. The size correction (after Kumagai and Oba) uses a static permittivity of 11.0 to 11.5 by axis, from our DFT code's perturbation theory with r²SCAN. That functional gives this crystal a direct gap of only 0.31 eV, so the permittivity is a rough one, from a coarse k-mesh that avoids the points of high symmetry. Of two sites it is on the one that is lowest at a charge of +2, by 0.08 eV in PBEsol. Its other charges were started only there, and on another site its levels may differ.", "VASP then ran HSE06 on one of the defect's structures and on the perfect cell, with the atoms held. Those are the states that were stable in r²SCAN or might become so, and the hybrid hasn't tested any other charge. The valence-band top is the perfect cell's highest level, moved by r²SCAN's step from its k-point to the true top, and the gap of 1.1 eV is HSE06's by our DFT code. These values leave out spin–orbit coupling, which narrows the ground state's gap by 0.02 eV.", "The defect is neutral at every Fermi level, with no level found in the gap. No positive state was found to be stable in the gap. No negative state was found to be stable in the gap.", "Counting from the valence-band top, the study from r²SCAN's energies, in the same gap, has no level in the gap.", "At a charge of 0, its 2 nearest Cu (at first 2.30 Å away) move about 0.55 Å outwards, its nearest Sn (at first 2.44 Å away) moves about 0.45 Å inwards, and its nearest Cd (at first 2.52 Å away) moves about 0.35 Å inwards.", "No run was made at a negative charge, since the search stops where PBEsol shows no level of the defect's own for more electrons, so such a state isn't ruled out."]}, "run_times": {"this_property": ["Our DFT code, r²SCAN single point (16 atoms, 36 k-points): 11 s on 4 vCPUs (Intel Xeon).", "Our DFT code, HSE06 single point with band energies (16 atoms, 75 k-points, bands at 4 k-points): 4.2 min on 16 vCPUs (Intel Xeon).", "Our DFT code, r²SCAN single point with band energies (16 atoms, 64 k-points, bands at 4 k-points): 12 s on 4 vCPUs (Intel Xeon).", "Our DFT code, r²SCAN DFPT permittivity and Born charges with their ground state (16 atoms, 32 k-points): 3.0 min on 16 vCPUs (Intel Xeon).", "Our DFT code, r²SCAN DFPT Γ-point phonons with their ground state (16 atoms, 32 k-points): 17 min on 16 vCPUs (Intel Xeon).", "pydefect, finite-size charge corrections, 4 runs: 1 to 2 s each on 4 vCPUs (AMD EPYC), summing to 7 s.", "Its runs, timed or not, include those on the perfect crystal, and the semilocal search for the defect's structures."]}}